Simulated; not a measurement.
{"formula": "CsTlCO3", "space_group": "C2/m", "property": "spin–orbit splittings at the band edges", "method": {"name": "r²SCAN with spin–orbit coupling", "program": "dft", "known_error": "In our tests on 11 semiconductors with no atom heavier than tellurium, r²SCAN's split-off energies were typically 5% under the measured ones (in Carrier and Wei, arXiv:cond-mat/0403409), while its gaps are usually too narrow, and its spin splittings have had only one test against measurement (Sakano et al., arXiv:1205.3005)."}, "notes": ["The bands, and so the gap, were made self-consistent with spin–orbit coupling, with no atom moved.", "The crystal has an inversion, which with time reversal keeps every level twofold, so no band's spins are split.", "Coordinates of k are in the reciprocal axes of the conventional cell.", "The remaining notes are on the crystal's structure and ground state.", "The gap in r²SCAN is typically 20 to 30% too narrow, by our tests."], "values": {"r²SCAN_gap_without_the_coupling_eV": 3.5, "r²SCAN_gap_with_the_coupling_eV": 3.42, "valence_top_at": "near k = (1, 0.3, −0.5)", "conduction_bottom_at": "near k = (0, 0.47, 0)", "valence_spin_splitting_meV": 0, "valence_spin_splitting_coefficient_α_eV_Å": 0, "conduction_spin_splitting_meV": 0, "conduction_spin_splitting_coefficient_α_eV_Å": 0}, "structure": {"cell": {"a": 13.872, "b": 5.341, "c": 8.811, "beta": 127.58}, "sites": [["Cs", "4i", 0.0854, 0, 0.2826], ["Tl", "4i", 0.3343, 0, 0.2261], ["C", "4i", 0.3285, 0, 0.8774], ["O", "4i", 0.2912, 0, 0.7055], ["O", "8j", 0.1524, 0.2914, 0.031]], "relaxed_in": "r²SCAN", "starting_structure": "a calculated one, made by putting other elements into a structure from the Materials Project or the Crystallography Open Database and relaxing it with the learned potential PET-OMat"}, "ground_state": {"method": "r²SCAN", "program": "dft", "energy_above_hull_meV_per_atom": 0, "magnetic_order": "none"}, "notes_on_the_results": {"notes": ["Without the coupling, neither edge is a threefold level that lies clear of the other bands, so no split-off energy is given."]}, "run_times": {"this_property": ["r²SCAN+SOC single point with band energies (12 atoms, 45 k-points, with a search for the band edges over many further k-points): 19 s on 16 vCPUs (Intel Xeon)."]}}